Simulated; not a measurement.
{"formula": "NbFeAl", "space_group": "P-62m", "property": "plasma frequency and Fermi velocity", "method": {"name": "r²SCAN", "program": "The DFT code and BoltzTraP2 26.3.1", "known_error": "In our tests on 28 metals, its plasma frequencies missed the measured ones by 13% in the median and were mostly too high, most of all in the magnets Fe and FeSn, at 1.7 and 2.6 times the measured."}, "notes": ["BoltzTraP2 interpolated the bands from 266 irreducible k-points. The sums over the Fermi surface are at 300 K, without spin–orbit coupling. The plasma frequency is Drude's, unscreened. All electrons are taken to have one mean free path λ, which isn't calculated. Correlations that make electrons heavier are left out.", "These are the figures of the magnetic order that is given, and can change much with that order.", "The remaining notes are on the crystal's structure and ground state.", "r²SCAN puts the magnetic metals Cr, Fe and Co too low in energy beside many of their compounds, so one that has been made can seem unstable, most of all where that element is among its competing phases.", "r²SCAN can give a metal moments that are too large, or that the real one lacks, and can choose the wrong order."], "caution": "The crystal's structure or ground state is in some doubt; see the notes after the results.", "structure": {"cell": {"a": 7.075, "c": 3.035}, "sites": [["Nb", "3f", 0.3816, 0, 0], ["Fe", "1a", 0, 0, 0], ["Fe", "2d", "1/3", "2/3", 0.5], ["Al", "3g", 0.72, 0, 0.5]], "relaxed_in": "r²SCAN", "starting_structure": "a calculated one from the Alexandria database"}, "values": {"plasma_frequency_eV": 1.84, "rms_fermi_velocity_1e5_m_per_s": 2.43, "resistivity_times_mean_free_path_1e-16_ohm_m2": 37.8, "lowest_plasma_frequency_eV": 0.91, "highest_plasma_frequency_eV": 2.92, "resistivity_times_mean_free_path_along_best_axis_1e-16_ohm_m2": 15.5, "resistivity_times_mean_free_path_along_worst_axis_1e-16_ohm_m2": 137}, "ground_state": {"method": "r²SCAN", "program": "dft", "energy_above_hull_meV_per_atom": 124, "magnetic_order": "antiferromagnetic", "kind_of_order_is_decided_in_this_method": false}, "notes_on_the_results": {"notes": ["The plasma frequency is 0.91 eV in the ab plane and 2.92 along c, with a root mean square of 1.84. On their own k-mesh, these sums have 0.32 states per eV and atom at the Fermi level.", "The resistivity times λ is 137 × 10⁻¹⁶ Ω m² in the ab plane and 15.5 along c, with a harmonic mean of 37.8.", "The remaining notes are on the crystal's structure and ground state.", "Another structure of this formula, one from the Materials Project in space group Amm2, lies 121 meV per atom below the crystal.", "The magnetic order is undecided, since the lowest states are too close to rank with confidence.", "In its magnetic order, a distortion shifts atoms by up to 0.07 Å, which is averaged out in the structure that is given."]}, "run_times": {"this_property": ["r²SCAN single point with band energies, 5 runs (18 atoms, 392 k-points, spin-polarised): from 44 s (bands at 44 k-points) to 83 s (bands at 266 k-points) on 16 vCPUs, summing to 5.0 min.", "BoltzTraP2, band interpolation and Boltzmann transport, 3 runs (18 atoms, 14 bands): from 5 s (124 irreducible k-points) to 6 s (266 irreducible k-points) on 4 vCPUs (AMD EPYC), summing to 17 s.", "Together these used 81 vCPU-minutes."]}}